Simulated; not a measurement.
{"formula": "Ag2IrO4", "space_group": "C2/m", "property": "band gap", "method": {"name": "HSE06, without phonons or spin–orbit coupling", "program": "dft", "known_error": "In our tests HSE06 left no gap in two magnets that are measured to have one of about 1 eV or more."}, "notes": ["The calculation keeps the crystal's symmetry, so it could miss a gap that needs orbitals or charges to order, or atoms to pair.", "Spin–orbit coupling, which is left out, can open a gap in a partly filled 4d or 5d shell.", "An atomic sphere holds only a third to three quarters of a 4d or 5d ion's spin.", "The remaining notes are on the crystal's structure and ground state.", "Without a U, r²SCAN can turn an insulating oxide or halide with moments into a metal.", "The magnetic orders were compared without spin–orbit coupling, which is strong on Ir, and can change which is lowest.", "r²SCAN can give a metal moments that are too large, or that the real one lacks, and can choose the wrong order."], "caution": "The crystal's structure or ground state is in some doubt; see the notes after the results.", "values": {"band_gap_eV": 0.0, "sizes_of_the_largest_moments_within_atomic_spheres_μB": {"Ir": 0.37, "O": 0.13}}, "structure": {"cell": {"a": 12.238, "b": 3.099, "c": 5.064, "beta": 111.99}, "sites": [["Ag", "4i", 0.3052, 0, 0.3399], ["Ir", "2a", 0, 0, 0], ["O", "4i", 0.1463, 0, 0.9676], ["O", "4i", 0.4504, 0, 0.7359]], "relaxed_in": "r²SCAN", "starting_structure": "a calculated one from the Alexandria database"}, "ground_state": {"method": "r²SCAN", "program": "dft", "energy_above_hull_meV_per_atom": 2, "band_gap_eV": 0.0, "band_gap_with_spin_orbit_eV": 0.0, "magnetic_order": "ferromagnetic", "kind_of_order_is_decided_in_this_method": false}, "notes_on_the_results": {"notes": ["The bands touch, cross or nearly do, so any gap is under 0.05 eV.", "The band edges aren't followed once the gap has closed, so how far the bands overlap or have crossed is unknown.", "It isn't counted as a half-metal in HSE06: the minority spin has a gap of 0.33 eV, but the Fermi level lies at or beyond its upper edge.", "The remaining notes are on the crystal's structure and ground state.", "The magnetic order is undecided, since the lowest states are too close to rank with confidence.", "Spin–orbit coupling takes the ground state's largest spin moment from 0.33 to 0.20 μB."]}, "run_times": {"this_property": ["HSE06 single point with band energies, 3 runs (7 atoms, 225 k-points, spin-polarised): from 34 s (bands at 15 k-points) to 54 s (bands at 2 k-points) on 16 vCPUs (AMD EPYC), summing to 2.3 min.", "PBEsol+U single point, 6 runs (7 atoms, 36 k-points, spin-polarised): 5 to 10 s each on 4 vCPUs (AMD EPYC), summing to 46 s.", "PBEsol+U search for the lowest filling of the orbitals (7 atoms, 36 k-points, spin-polarised, light settings): 12 s on 4 vCPUs (AMD EPYC).", "HSE06 single point with band energies (7 atoms, 225 k-points, bands at 15 k-points, spin-polarised): 7.2 min on 16 vCPUs (AMD EPYC).", "Together these used 2.6 vCPU-hours."]}}